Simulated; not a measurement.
{"step": "Si• + H₂O → Si–OH + H", "site": "a dangling bond on Si, backed by two N and one O", "place": "1.9 Å into the amorphous Si₄O₅N₂ from interface 1, Si(001) under Si₄O₅N₂", "stack": "Si₄O₅N₂ on Si(001)", "series": ["a molecule that passivates one dangling bond and frees an H atom (at H150, a dangling bond on Si, backed by two N and one O) in a stack of Si₄O₅N₂ on Si(001), by the molecule", "the step X• + H₂O → X–OH + H (X is the site's own atom), at the dangling bonds in a stack of Si₄O₅N₂ on Si(001)"], "model": "The clean cell has 236 atoms and is 11.5 × 11.5 Å in the plane. It repeats 18 Å of Si and 11 Å of amorphous Si₄O₅N₂, with no vacuum. In the plane the Si has r²SCAN's lattice constant (a = 5.444 Å). The film is one small, fully bonded network of about 2.4 g/cm³, which stands in for the glass. The channel's atoms with one, two and three bonds to O or N number 4, 4 and 1 at interface 1, and 4, 5 and 3 at interface 2. The cell is one of 48 networks that were annealed by switching bonds under a model of springs, with six H atoms on chosen sorts of site. The learned potential PET-MAD relaxed the lowest, and r²SCAN chose among eight for a low energy, a clean gap, a small field in the channel and a usual density. The cell was aged until 47 anneals and pushes with PET-MAD proposed nothing that r²SCAN put 0.01 eV lower. r²SCAN then relaxed its atoms and its period. A real interface has many local structures, and this is only one.", "method": "Plane-wave PAW DFT in our DFT code, with waves that fade out about a cutoff of 510 eV and end at 561, the one k-point (¼, ¼, ¼) and 0.01 eV of Gaussian smearing. A model of springs sketched routes for this step, with its possible partners and the sides from which they meet. A learned potential followed those, and proposed 4 routes. The meta-GGA r²SCAN took a single point at each one's top, and relaxed the ends of each, with all atoms free in a fixed lattice. It ran a climbing-image nudged elastic band of five inner images on 3 of them, and the one with about the lowest top is given, with a preference for the named bonds and for low ends. The screened hybrid HSE06 then relaxed that route's ends and band again. The values in the double range-separated hybrid HISS and the long-range corrected hybrid LC-ωPBE are single points on HSE06's structures. The values in r²SCAN+rVV10 and the GGA RPBE are single points on r²SCAN's structures. The periodic images of each stage's fitted dipole are removed by this study's own model of layered dielectrics. Every functional's start, top and end were solved with a search for lower electronic states. This is one step at one site of one model, and another mechanism can be lower. The energies have no vibrations, tunnelling or temperature.", "known_errors": "Against 10 measured activation energies of H₂'s reaction with dangling bonds and of the H's loss, with zero-point terms, HSE06 was 0.35 eV off on average (16% of their size). That missed our marks, but beat predicting no change between like cases. The others' mean misses were: HISS 0.36 eV (17%), r²SCAN 0.39 eV (18%). At the Si and Ge of a channel, its barriers counted from H₂ in the gas were on average 0.33 eV too low (21%), and its energies to free an H atom 0.48 eV too high (18%). Some of the measured barriers count from H₂ dissolved in the oxide, which could move that first error by 0.1 eV (6%) either way. Those are all in Si, SiGe, SiC or SiO₂, and no other material's, passivant's or step's energy was checked. In 162 cases drawn at random, a wider search from another seed found a top over 0.1 eV lower in r²SCAN for 11, by up to 1.05 eV (65% of its barrier). In 124 cases, VASP's r²SCAN barrier on the same structures differed by 0.01 eV on average (0.9%). A site alone was relaxed once from the clean stack's structure, with no search for lower forms. ", "notes": ["In HSE06 and r²SCAN the program warned that an end may lie above its minimum, which would make the barrier from it too low.", "In HSE06 the path passes a well of at least 0.67 eV, so it is more than one step, and only one of its tops was climbed.", "In HSE06 the path dips at least 0.25 eV under its start on that side of the top, so the barrier from that dip is higher.", "In r²SCAN the path passes a well of at least 0.36 eV, so it is more than one step, and only one of its tops was climbed.", "In r²SCAN the path dips at least 0.28 eV under its start on that side of the top, so the barrier from that dip is higher."], "conventions": "The reaction energy is the end's less the start's. Each is this route's own local minimum, with the reactants or the products side by side, and their lowest form can lie well under it. Atoms keep their numbers in the clean stack, but for added ones and the site's own H, which follow those, and z runs across the layers. Each near atom is given in one periodic image, so a bond may cross the cell's edge. An IAO charge is an atom's charge in our DFT code's intrinsic atomic orbitals.", "bonds_in_HSE06": {"broken": ["O237–H239"], "formed": ["Si149–O237"]}, "barrier_eV": {"HSE06": 0.64, "HISS": 0.73, "LC-ωPBE": 0.85, "r²SCAN": 0.55, "r²SCAN+rVV10": 0.53, "RPBE": 0.62}, "reverse_barrier_eV": {"HSE06": 0.7, "HISS": 0.88, "LC-ωPBE": 0.99, "r²SCAN": 0.59, "r²SCAN+rVV10": 0.56, "RPBE": 0.5}, "reaction_energy_eV": {"HSE06": -0.05, "HISS": -0.16, "LC-ωPBE": -0.14, "r²SCAN": -0.03, "r²SCAN+rVV10": -0.03, "RPBE": 0.12}, "eV over the neutral dangling bond alone and H₂O in the gas": {"start": {"HSE06": -0.2, "HISS": -0.26, "LC-ωPBE": -0.24, "r²SCAN": -0.43, "r²SCAN+rVV10": -0.64, "RPBE": 0.14}, "top": {"HSE06": 0.44, "HISS": 0.47, "LC-ωPBE": 0.61, "r²SCAN": 0.12, "r²SCAN+rVV10": -0.11, "RPBE": 0.76}, "end": {"HSE06": -0.26, "HISS": -0.42, "LC-ωPBE": -0.38, "r²SCAN": -0.46, "r²SCAN+rVV10": -0.67, "RPBE": 0.26}}, "agreement_of_the_functionals": {"spread_of_the_barrier": "0.32 eV, or 50% of HSE06's barrier", "all_give_the_reaction_energy_one_sign": false}, "paths": {"HSE06": {"distance_along_it_angstrom": [0.0, 2.86, 4.91, 6.81, 9.12, 11.9, 13.71], "uncorrected_energy_eV": [0.0, 0.05, 0.42, -0.25, 0.65, -0.05, -0.05], "lengths_angstrom": {"Si149–O237": [3.72, 3.05, 2.09, 1.82, 1.69, 1.6, 1.61], "O237–H239": [0.96, 0.96, 0.97, 0.99, 1.29, 2.96, 2.89]}}, "r²SCAN": {"distance_along_it_angstrom": [0.0, 3.83, 6.33, 9.0, 11.39, 12.67, 15.16], "uncorrected_energy_eV": [0.0, 0.08, -0.28, 0.56, 0.0, -0.03, -0.03], "lengths_angstrom": {"Si149–O237": [3.75, 3.06, 1.81, 1.68, 1.61, 1.62, 1.61], "O237–H239": [0.96, 0.96, 0.99, 1.3, 2.8, 3.04, 2.88]}}}, "hydrogen's_vibrations_in_r²SCAN": {"moving_atoms_with_all_others_held": ["H239"], "harmonic_modes_per_cm": {"start": [376, 1122, 3680], "top": ["1685i", 407, 658], "end": [140, 156, 222]}, "zero_point_energy_to_add_eV": {"barrier": {"H": -0.255, "D": -0.18}, "reverse_barrier": {"H": 0.034, "D": 0.024}, "reaction_energy": {"H": -0.289, "D": -0.204}}}, "rates": {"about": "Estimates as (kT/h) exp(−barrier/kT), with any zero-point term above, and with no entropy or tunnelling. They are for atoms that already lie as at that end, so the supply of a reactant isn't in them. A barrier under 0.15 eV has none, nor has a path with no top between its ends, or an end that is held or that lies over a dip. The isotope ratio is from the harmonic partition functions of the modes above. An error of 0.1 eV is a factor of 18 at 125 °C, and of 6 at 400 °C.", "reverse at 125 °C": {"log10_per_second": {"HSE06": 3.6, "HISS": 1.3, "LC-ωPBE": 0.0, "r²SCAN": 5.0, "r²SCAN+rVV10": 5.4, "RPBE": 6.2}, "spread_in_decades": 6.2, "rate_over_that_with_D_for_every_moving_H": 1.2}, "reverse at 400 °C": {"log10_per_second": {"HSE06": 7.7, "HISS": 6.3, "LC-ωPBE": 5.5, "r²SCAN": 8.5, "r²SCAN+rVV10": 8.7, "RPBE": 9.1}, "spread_in_decades": 3.6, "rate_over_that_with_D_for_every_moving_H": 1.3}}, "electrons_in_HSE06": {"gap of Si, eV": 1.13, "start": {"iao_charges": {"O237": -0.79, "H238": 0.4, "H239": 0.39, "Si149": 1.2}, "hirshfeld_spins": {"Si149": 0.6}, "localised orbitals over the valence edge of Si": [{"eV": -0.63, "spin": "up", "filling": 1.0, "largest_shares": {"Si149": 0.24, "O197": 0.05, "N126": 0.04}}]}, "top": {"iao_charges": {"O237": -0.74, "H238": 0.41, "H239": 0.08, "Si149": 1.67}, "hirshfeld_spins": {"H239": 0.38, "O237": 0.13, "Si111": 0.07}, "localised orbitals over the valence edge of Si": [{"eV": 1.34, "spin": "up", "filling": 1.0, "largest_shares": {"H239": 0.47, "O237": 0.11}}]}, "end": {"iao_charges": {"O237": -0.85, "H238": 0.4, "H239": 0.01, "Si149": 1.67}, "hirshfeld_spins": {"H239": 0.84}}}, "ends_in_HSE06": {"start": [{"atom": "O237", "bonds_angstrom": {"H239": 0.96, "H238": 0.962}, "bond_angles_degrees": [104.9]}, {"atom": "H238", "bonds_angstrom": {"O237": 0.962}}, {"atom": "H239", "bonds_angstrom": {"O237": 0.96}}, {"atom": "Si149", "bonds_angstrom": {"O197": 1.629, "N126": 1.739, "N128": 1.778}, "bond_angles_degrees": [107.7, 108.3, 118.4]}], "end": [{"atom": "O237", "bonds_angstrom": {"H238": 0.961, "Si149": 1.605}, "bond_angles_degrees": [131.1]}, {"atom": "H238", "bonds_angstrom": {"O237": 0.961}}, {"atom": "H239", "bonds_angstrom": {}}, {"atom": "Si149", "bonds_angstrom": {"O237": 1.605, "O197": 1.613, "N126": 1.744, "N128": 1.778}, "bond_angles_degrees": [100.9, 105.2, 106.8, 112.3, 115.9, 116.1]}]}, "near_atoms_in_HSE06_angstrom": {"start": {"H239": [-0.57, 0.26, -0.26], "O237": [-1.04, -0.5, -0.62], "H238": [-0.46, -1.25, -0.45], "O197": [1.5, 0.77, -1.43], "Si149": [2.38, 0.86, -0.06], "O223": [-1.38, 2.44, -0.36], "O205": [1.22, -2.29, -1.6], "Si111": [0.98, 0.57, -2.99], "O206": [-3.46, 0.9, 0.75], "O215": [0.62, 3.48, 0.86], "O190": [0.82, 1.2, 3.4], "Si169": [-2.99, 2.14, -0.26], "Si114": [0.82, -1.78, -3.16], "N128": [3.71, -0.3, 0.17], "N126": [3.02, 2.47, 0.06], "N132": [-1.32, -3.69, 0.6], "O222": [-2.89, -2.58, -1.43], "O191": [-3.49, -1.94, 1.02], "O196": [3.26, 0.45, 2.59], "Si180": [-2.9, -3.19, 0.07], "Si175": [2.22, 3.52, 1.12], "Si161": [2.4, 1.58, 3.35], "Si179": [4.22, -0.58, 1.78], "O218": [2.51, 3.03, 2.65], "Si170": [-0.1, 1.28, 4.74], "O227": [3.84, -2.07, 2.26], "Si178": [4.92, -0.21, -1.01], "Si147": [-0.93, -4.61, 2.12], "Si165": [4.61, 2.72, -0.54], "H146": [2.27, -1.86, 4.39], "N131": [4.97, 1.41, -1.55], "O186": [-0.85, -4.18, 3.69]}, "top, those over 0.1 Å from the start": {"H239": [0.0, 0.0, 0.0], "O237": [1.0, 0.39, 0.72], "H238": [0.78, 0.55, 1.65], "O197": [1.72, 0.79, -1.59], "N126": [2.97, 2.41, 0.14]}, "end, those over 0.1 Å from the start": {"H239": [0.59, -1.95, 2.37], "O237": [1.03, 0.45, 0.82], "H238": [0.85, 0.6, 1.75], "O197": [1.64, 0.77, -1.57], "N126": [2.96, 2.41, 0.11]}}, "other_routes_in_r²SCAN": ["Its top lies 0.00 eV over the given one's, and in it Si149–O237 doesn't change as named.", "Its top lies 0.55 eV over the given one's."], "run_times": ["r²SCAN relaxation in our DFT code (236 atoms): 60 s on 16 vCPUs (AMD EPYC).", "r²SCAN single point with a search for lower states in our DFT code, 5 runs (235 to 238 atoms): 93 to 496 s each on 16 vCPUs (AMD EPYC, Intel Xeon).", "sketches of the reaction's routes from a model of springs: 5 s on 2 vCPUs (AMD EPYC).", "searches for saddles and their ends with a learned potential, and not DFT (238 atoms): 171 s on one shared H100.", "r²SCAN single point in our DFT code, 4 runs (238 atoms): 71 to 232 s each on 16 vCPUs (AMD EPYC).", "r²SCAN relaxation of a reaction's end in our DFT code, 11 runs (235 to 238 atoms): 137 to 420 s each on 16 vCPUs (AMD EPYC).", "r²SCAN elastic band in our DFT code, 3 runs (238 atoms): 3,522 to 11,390 s each on 16 vCPUs (AMD EPYC).", "HSE06 relaxation in our DFT code (236 atoms): 245 s on 16 vCPUs (AMD EPYC).", "HSE06 single point with a search for lower states in our DFT code, 4 runs (235 to 238 atoms): 29 to 42 s each on one H200.", "HSE06 relaxation of a reaction's end in our DFT code, 2 runs (235 to 238 atoms): 21 to 22 s each on one H200.", "HSE06 relaxation of a reaction's end in our DFT code (238 atoms): 21 s on one H100.", "HSE06 elastic band in our DFT code (238 atoms): 484 s on one H200.", "HSE06 single point with a search for lower states in our DFT code (238 atoms): 38 s on one H100.", "HISS single point with a search for lower states in our DFT code, 4 runs (235 to 238 atoms): 48 to 65 s each on one H200.", "HISS single point with a search for lower states in our DFT code (238 atoms): 47 s on one H100.", "RPBE single point with a search for lower states in our DFT code, 5 runs (235 to 238 atoms): 75 to 297 s each on 16 vCPUs (AMD EPYC, Intel Xeon).", "r²SCAN+rVV10 single point with a search for lower states in our DFT code, 5 runs (235 to 238 atoms): 167 to 374 s each on 16 vCPUs (AMD EPYC, Intel Xeon).", "LC-ωPBE single point with a search for lower states in our DFT code, 2 runs (238 atoms): 58 to 64 s each on one H200.", "LC-ωPBE single point with a search for lower states in our DFT code, 3 runs (235 to 238 atoms): 63 to 69 s each on one H100.", "r²SCAN displacements of hydrogen in our DFT code, 3 runs (238 atoms): 278 to 608 s each on 16 vCPUs (AMD EPYC, Intel Xeon)."]}